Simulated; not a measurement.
{"formula": "YZrAs2", "space_group": "P4/mmm", "property": "orbital make-up of the electronic states", "method": {"name": "r²SCAN, with Löwdin's projections of the states", "program": "our DFT code", "known_error": "In our tests on 61 crystals, our DFT code and VASP agreed within 0.05 eV on a centre and 1 point on a share nine times in ten, but another choice of orbitals often changes a share by 10 to 60% of itself, and typically moves a centre by 0.1 eV, or by 0.3 for an early metal's d and 0.7 for a metal's p."}, "notes": ["Our DFT code projects the states on free atoms' orbitals, made orthogonal by Löwdin's method, and our own script averages over energy, so counts and shares are approximate.", "A shell's centre is the mean energy of the middle 80% of its filled states, over all its element's atoms, and its marks are the means around their 10% and 90% points. Its count includes its share of the bonds, so a formally empty shell has one too.", "Energies are from the Fermi level, and states are counted down to −17 eV. A shell may have gaps between its marks, so its centre is a mean and needn't be a level. Weight in a distant band can pull a mark far out, and the centre too.", "Densities of states are of both spins, and are converged to about 5%, except beside narrow peaks and in dips. Those at the Fermi level are averaged over about 0.1 eV, so beside a steep edge they take in its tail.", "The rest of the states lies in shells that aren't named, such as most elements' outer s, or in no orbital, as between the atoms. Most metals' empty p shells aren't projected on, so their neighbours' counts and shares take in part of that weight.", "The d shell of Y is wide enough to take in part of the neighbours' states, so its weight in the filled states and at the Fermi level can be too high."], "values": {"filled_shells": {"Y 4d": {"electrons_per_atom": 2.1, "centre_eV": null, "lower_mark_eV": null, "upper_mark_eV": -1.4}, "Zr 4d": {"electrons_per_atom": 2.9, "centre_eV": -3.11, "lower_mark_eV": null, "upper_mark_eV": -0.5}, "As 4s": {"electrons_per_atom": 1.5, "centre_eV": -11.49, "lower_mark_eV": -12.0, "upper_mark_eV": -10.7}, "As 4p": {"electrons_per_atom": 3.9, "centre_eV": -3.48, "lower_mark_eV": -4.9, "upper_mark_eV": -2.1}}, "states_at_the_fermi_level_per_eV_per_atom": 0.36, "mean_states_per_eV_per_atom_in_ranges_from_the_fermi_level": {"−1.5 to 0 eV": 0.19, "−0.3 to 0 eV": 0.31, "0 to 0.3 eV": 0.43, "0 to 1.5 eV": 0.72}, "shares_at_the_fermi_level_percent": {"Zr 4d": 59, "Y 4d": 21, "As 4p": 15, "As 4s": 1, "the rest": 4}, "states_at_the_fermi_level_per_eV_per_atom_of_its_element": {"Y 4d": 0.31, "Zr 4d": 0.85, "As 4s": 0.006, "As 4p": 0.11}}, "structure": {"cell": {"a": 3.982, "c": 5.61}, "sites": [["Y", "1a", 0, 0, 0], ["Zr", "1d", 0.5, 0.5, 0.5], ["As", "1b", 0, 0, 0.5], ["As", "1c", 0.5, 0.5, 0]], "relaxed_in": "r²SCAN", "starting_structure": "a calculated one from the Alexandria database"}, "ground_state": {"method": "r²SCAN", "program": "our DFT code", "energy_above_hull_meV_per_atom": 69, "magnetic_order": "none"}, "notes_on_the_results": {"notes": ["Part of Y 4d lies far down, among the s bands, which pull its lower mark down to −10.3 eV, and can pull its centre too, which comes out at −3.81 eV, so neither is given as a value.", "Part of Zr 4d lies far down, among the s bands, which pull its lower mark down to −7.4 eV, so that isn't given as a value.", "Within 1.5 eV of the Fermi level the density of states, per eV and atom and averaged over about 0.1 eV, is highest (1.14) at the upper end of that range. Within 1.5 eV of the Fermi level it is lowest (0.11) at −1.35 eV."]}, "run_times": {"this_property": ["Our DFT code, r²SCAN single point with density of states (4 atoms, 567 k-points, 3,468-point k-mesh for the density of states): 31 s on 4 vCPUs (Intel Xeon)."]}}